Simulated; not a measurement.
{"formula": "CsKIn2I8", "space_group": "R-3", "property": "refractive index and optical absorption", "method": {"name": "r²SCAN+rVV10 by independent particles, moved to HSE06's gap, without excitons, local fields, phonons or spin–orbit coupling", "program": "dft", "known_error": "In our tests on 54 crystals with direct gaps over 1.2 eV, it missed the refractive index measured below the gap by 3% on average, while Abbe numbers were about a quarter too high, and absorption near the edge was often only half the measured."}, "notes": ["If p, d or f levels of I form a band edge, spin–orbit coupling mixes them, which can shrink the spread between polarisations.", "The onsets share the error of HSE06's gap. In our tests on 31 oxides and halides of Zn, Cd, Ga, In, Ge, Sn or Sb, HSE06's gap was nearly always narrower than the measured one, by 0.55 eV on average.", "The remaining notes are on the crystal's structure and ground state.", "The gap of a halide in r²SCAN+rVV10 is typically 25 to 35% too narrow, by our tests.", "With spin–orbit coupling a gap in r²SCAN+rVV10 is usually too narrow, so it needn't be nearer the real one than the gap without."], "caution": "Some of these results are doubtful; see the notes after them.", "values": {"refractive_index_at_long_wavelengths": 1.95, "electronic_permittivity": 3.81, "refractive_index_at_589_nm": 2.03, "refractive_index_at_589_nm_by_polarisation": {"across c": 2.05, "along c": 2.01}, "birefringence_at_long_wavelengths": 0.027, "birefringence_at_589_nm": 0.038, "abbe_number": 15, "onset_of_direct_absorption_at_1_per_μm_eV": 3.48, "onset_above_band_gap_eV": 0.02, "onset_of_direct_absorption_at_10_per_μm_eV": 3.78, "direct_absorption_at_589_nm_per_μm": 0, "efficiency_of_an_ideal_solar_cell_0.5_μm_thick_by_direct_absorption_percent": 1.3}, "structure": {"cell": {"a": 7.728, "c": 32.198}, "sites": [["Cs", "3a", 0, 0, 0], ["K", "3b", 0, 0, 0.5], ["In", "6c", 0, 0, 0.2554], ["I", "6c", 0, 0, 0.3399], ["I", "18f", 0.0235, 0.3817, 0.5614]], "relaxed_in": "r²SCAN+rVV10", "starting_structure": "a calculated one from the Alexandria database"}, "ground_state": {"method": "r²SCAN+rVV10", "program": "dft", "energy_above_hull_meV_per_atom": 13, "magnetic_order": "none"}, "notes_on_the_results": {"notes": ["Every transition is moved up by 0.56 eV, which makes the least direct gap 3.47 eV, as in HSE06. That is also its band gap.", "The transition across r²SCAN+rVV10's least direct gap, at Γ, is allowed: its Kane energy 2|p|²/m is 2.62 eV, as a mean over polarisations (3.9 across c and 0.00 along c). That is summed over the 2 transitions within about 0.03 eV of the lowest.", "Some polarisation reaches 1 per μm at 3.47 eV, and at 3.68 eV all of them do, a spread of 0.21 eV. By axis, it is first reached at 3.47 eV across c and 3.68 eV along c.", "Up to 10 eV, the mean ε₂, smoothed by 0.1 eV, has peaks of 3.0 at 4.3 eV, 5.9 at 6.7 eV and 5.2 at 8.2 eV.", "Spin–orbit coupling, which is left out, narrows the least direct gap by 0.33 eV, and may move the onsets by as much. A solar cell's efficiency could be far from this one."]}, "run_times": {"this_property": ["HSE06 single point with band energies (12 atoms, 25 k-points, bands at 5 k-points): 2.3 min on 16 vCPUs (Intel Xeon).", "r²SCAN+rVV10 single point with independent-particle optics (12 atoms, 32 k-points, 181 bands, k·p interpolation between the k-points): 65 s on 4 vCPUs (Intel Xeon).", "r²SCAN+rVV10 single point with independent-particle optics (12 atoms, 32 k-points, 1 k-point for the optics, 35 empty bands): 43 s on 4 vCPUs (Intel Xeon).", "Together these used 44 vCPU-minutes."]}}